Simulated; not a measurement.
{"formula": "HoAgSe2", "space_group": "P2_12_12_1", "property": "elastic stiffness", "method": {"name": "r²SCAN, from the stresses under strains of about 1% with the atoms relaxed, at 0 K", "program": "our DFT code", "known_error": "In our tests of r²SCAN on semiconductors and insulators without moments, the bulk modulus was typically 6% from the measured one (167 crystals), and the shear modulus 4%, mostly too high (57)."}, "notes": ["The constants are the independent ones, in Voigt's notation, with x along a and y in the plane of a and b.", "The first three moduli are a polycrystal's, as Hill's means of Reuss's and Voigt's bounds, and they give the sound speeds and the Debye temperature. The hydrostatic bulk modulus is a single crystal's, in the limit of zero pressure. The minimum conductivity is Cahill's estimate of what vibrations alone would carry in the same solid fully disordered, at high temperature, and isn't the crystal's.", "An elastically stable crystal can still have unstable vibrations.", "With 4f held in the core, any softening from those electrons' order or their response to a strain is left out. In our tests on 19 such crystals of trivalent lanthanides, eight of them elements, the bulk modulus was typically 4% from the measured one.", "The remaining notes are on the crystal's structure and ground state.", "A real form can lie above another if it is made at high pressure or temperature. DFT can also misrank two forms, as r²SCAN puts rutile above anatase, and hcp Co above bcc.", "Ho is calculated as trivalent, with its 4f electrons held in the core, so their moment and levels are left out. Its PAW file is pslibrary's, regenerated with an added f projector that was set by agreement with VASP.", "r²SCAN puts Cu's and Ag's filled d levels too high, so such a compound's gap is typically 0.6 to 1.1 eV too narrow, and can close."], "structure": {"cell": {"a": 4.21, "b": 6.806, "c": 13.708}, "sites": [["Ag", "4a", 0.0084, 0.2068, 0.1254], ["Ho", "4a", 0.2267, 0.7071, 0.1279], ["Se", "4a", 0.2272, 0.5879, 0.774], ["Se", "4a", 0.2324, 0.9886, 0.9735]], "relaxed_in": "r²SCAN", "starting_structure": "a calculated one from the Materials Project"}, "values": {"bulk_modulus_GPa": 58.5, "shear_modulus_GPa": 25.0, "young_modulus_GPa": 65.7, "poisson_ratio": 0.31, "elastically_stable": true, "elastic_constants_GPa": {"C11": 81.8, "C12": 39.0, "C13": 45.1, "C22": 83.5, "C23": 48.6, "C33": 101, "C44": 29.5, "C55": 29.0, "C66": 23.3}, "density_g_per_cm3": 7.28, "hydrostatic_bulk_modulus_GPa": 57.9, "bulk_modulus_bounds_GPa": [57.9, 59.1], "shear_modulus_bounds_GPa": [24.8, 25.3], "universal_anisotropy_index": 0.12, "bulk_over_shear_modulus": 2.34, "young_moduli_along_x_y_z_GPa": [56.7, 55.2, 64.7], "linear_compressibilities_along_x_y_z_per_TPa": [7.13, 6.58, 3.56], "longitudinal_sound_speed_km_per_s": 3.55, "transverse_sound_speed_km_per_s": 1.85, "mean_sound_speed_km_per_s": 2.07, "debye_temperature_K": 212, "minimum_lattice_thermal_conductivity_W_per_m_K": 0.48}, "measured": ["Measured: density 7.17 g/cm³ (orthorhombic, AgErSe2 type, X-ray)."], "ground_state": {"method": "r²SCAN", "program": "our DFT code", "energy_above_hull_meV_per_atom": 8, "magnetic_order_without_4f_moments": "none"}, "notes_on_the_results": {"notes": ["The remaining notes are on the crystal's structure and ground state.", "The crystal lies 8 meV per atom above another structure of this formula, one built by analogy with a form of HoAgTe₂, in space group P-42_1m."]}, "run_times": {"this_property": ["Our DFT code, r²SCAN relaxation in a fixed cell for the elastic constants, 7 runs (16 atoms, 60 k-points): from 30 s (4 steps) to 59 s (5 steps) on 16 vCPUs (AMD EPYC), summing to 5.0 min."]}}